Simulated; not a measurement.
{"formula": "MnNiRuSn", "space_group": "F-43m", "property": "Mössbauer parameters", "of": {"nucleus": "99Ru"}, "method": {"name": "r²SCAN", "program": "dft", "known_error": "In our tests its isomer shifts missed 11 measured ones by 0.06 mm/s on average, of a range of 1.9."}, "notes": ["The parameters are for atoms at rest. Velocities are for the γ ray of 89.4 keV.", "The hyperfine field rests on the calculated magnetic order, leaves out its orbital and dipolar parts, which can be as large, and isn't given as a value. In our tests on two oxides, with parallel spins, it was 0.9 and 2.9 times the measured one.", "The isomer shift is against Ru metal, from the density at the nucleus by a straight line that is fitted to the measured shifts of 11 sites. Four of those are complex ions, which we calculated in salts of our own choice.", "The values leave out spin–orbit coupling.", "The remaining notes are on the crystal's structure and ground state.", "r²SCAN can give a metal moments that are too large, or that the real one lacks, and can choose the wrong order."], "structure": {"cell": {"a": 6.149}, "sites": [["Mn", "4a", 0, 0, 0], ["Ni", "4c", 0.25, 0.25, 0.25], ["Ru", "4d", 0.75, 0.75, 0.75], ["Sn", "4b", 0.5, 0.5, 0.5]], "relaxed_in": "r²SCAN", "starting_structure": "a calculated one from the Open Quantum Materials Database"}, "values": {"sites": {"Ru": {"isomer_shift_mm_per_s": -0.51, "quadrupole_coupling_mm_per_s": 0, "contact_hyperfine_field_T": null}}}, "ground_state": {"method": "r²SCAN", "program": "dft", "energy_above_hull_meV_per_atom": 23, "magnetic_order": "ferromagnetic"}, "notes_on_the_results": {"notes": ["At Ru the calculation gives a contact hyperfine field of −14.7 T, counted as positive along the crystal's net spin moment.", "By Löwdin's projections, Ru's d orbitals hold 7.74 electrons. These counts move charge from anions to cations, so they compare only between sites with like neighbours, and to about 0.03 electron."]}, "run_times": {"this_property": ["r²SCAN single point with electric field gradients (4 atoms, 26×26×26 k-mesh, spin-polarised): 79 s on 16 vCPUs (AMD EPYC).", "r²SCAN single point with electric field gradients (4 atoms, 19×19×19 k-mesh, spin-polarised): 1.8 min on 4 vCPUs (AMD EPYC).", "r²SCAN single point (4 atoms, 15×15×15 k-mesh, spin-polarised): 69 s on 4 vCPUs (AMD EPYC).", "Together these used 33 vCPU-minutes."]}}